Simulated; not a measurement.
{"formula": "La3Cr2AmV2O12", "space_group": "P2", "property": "electric field gradients and quadrupole couplings", "method": {"name": "r²SCAN+U (U = 1 eV on Cr and 1 eV on V)", "program": "dft", "known_error": "In our tests on 74 crystals, none a known magnet or with a U, 83 quadrupole couplings lay typically 10% from the measured ones, but small ones can be far off, and in four salts with nearly degenerate d orbitals Fe's Mössbauer splittings were mostly 1.6 to 3 times too large."}, "notes": ["The gradients are for atoms at rest. Vzz is the tensor's principal value of largest size. A coupling is the size of eQVzz/h, for the isotope's tabulated quadrupole moment Q (Stone, IAEA, INDC(NDS)-0833, 2021). A site's number counts its element's sites in the structure's order.", "Spin–orbit coupling is left out, which can move the gradients at and beside Am. In our tests it moved some heavy elements' by next to nothing, and Bi's in Bi₂Se₃ by over half.", "The gradients are those of the magnetic state, whose order, uneven filling of the orbitals or slight distortion can give a site a gradient or an asymmetry that the structure's symmetry forbids. Where it makes a site's atoms differ, the largest is given. An NQR line leaves out the hyperfine field of that order, which would split it.", "The remaining notes are on the crystal's structure and ground state.", "Nearly all the compounds of Am from which the hull is built are copies of like elements' compounds, so a missing competing phase is likelier than usual.", "A partly filled 5f shell has several states in r²SCAN, and a calculation can end in one that is up to 0.1 eV per atom above the lowest, with another gap and another ranking of the magnetic orders. An order of the 5f electrons can distort a crystal far more here than it really does: in our tests it strained a cubic one by 3.5%. In our tests against measurement, r²SCAN bound trivalent americium too weakly, by about 0.8 eV for each Am atom, and tetravalent by 0.4. So it can make americium divalent where it really isn't.", "The ground state's moments on americium are the spins alone, without the orbital moments that spin–orbit coupling brings. In trivalent americium, the usual kind, the orbital moment cancels the spin, so americium may really have no moment.", "r²SCAN puts the filled 5f levels of americium too high and the empty ones too low, so the real gap may be much wider than r²SCAN's, as it was by 1.5 to 2 eV in our tests of three dioxides.", "r²SCAN+U can choose the wrong magnetic order, or give one to a crystal that really has none."], "caution": "Some of these results are doubtful; see the notes after them.", "structure": {"cell": {"a": 3.941, "b": 7.788, "c": 7.687, "beta": 90.01}, "sites": [["La", "1a", 0, 0, 0], ["La", "1a", 0, 0.4935, 0], ["La", "1b", 0, 0.9938, 0.5], ["Cr", "2e", 0.4984, 0.2441, 0.7481], ["Am", "1b", 0, 0.4857, 0.5], ["V", "2e", 0.4985, 0.7415, 0.7478], ["O", "1c", 0.5, 0.2961, 0], ["O", "1c", 0.5, 0.6937, 0], ["O", "1d", 0.5, 0.1888, 0.5], ["O", "1d", 0.5, 0.795, 0.5], ["O", "2e", 0.001, 0.741, 0.2502], ["O", "2e", 0.0015, 0.246, 0.2517], ["O", "2e", 0.4945, 0.4899, 0.6919], ["O", "2e", 0.4997, 0.9966, 0.1999]], "relaxed_in": "r²SCAN+U (U = 1 eV on Cr and 1 eV on V)", "starting_structure": "a guess, made by putting other elements into another crystal's structure, with its cell estimated from like compounds, by learned potentials and a fit to DFT's volumes"}, "values": {"sites": {"La1": {"Vzz_1e21_V_per_m2": 21.2, "asymmetry": 0.45, "isotope": "139La", "quadrupole_coupling_size_MHz": 105, "highest_NQR_line_MHz": 22.1}, "La2": {"Vzz_1e21_V_per_m2": 19.4, "asymmetry": 0.29, "isotope": "139La", "quadrupole_coupling_size_MHz": 96.5, "highest_NQR_line_MHz": 20.5}, "La3": {"Vzz_1e21_V_per_m2": 21.0, "asymmetry": 0.42, "isotope": "139La", "quadrupole_coupling_size_MHz": 105, "highest_NQR_line_MHz": 22.0}, "Cr": {"Vzz_1e21_V_per_m2": 0.8, "asymmetry": 0.88, "isotope": "53Cr", "quadrupole_coupling_size_MHz": 2.89, "highest_NQR_line_MHz": 1.62}, "Am": {"Vzz_1e21_V_per_m2": null}, "V": {"Vzz_1e21_V_per_m2": 6.83, "asymmetry": 0.77, "Vzz_axis": "at 52° to its shortest bond (to O)", "isotope": "51V", "quadrupole_coupling_size_MHz": 8.59, "highest_NQR_line_MHz": 1.72}, "O1": {"Vzz_1e21_V_per_m2": 4.25, "asymmetry": 0.01, "isotope": "17O", "quadrupole_coupling_size_MHz": 2.63, "highest_NQR_line_MHz": 0.789}, "O2": {"Vzz_1e21_V_per_m2": 1.92, "asymmetry": 0.66, "isotope": "17O", "quadrupole_coupling_size_MHz": 1.19, "highest_NQR_line_MHz": 0.333}, "O3": {"Vzz_1e21_V_per_m2": 4.43, "asymmetry": 0.07, "isotope": "17O", "quadrupole_coupling_size_MHz": 2.74, "highest_NQR_line_MHz": 0.822}, "O4": {"Vzz_1e21_V_per_m2": 1.99, "asymmetry": 0.97, "isotope": "17O", "quadrupole_coupling_size_MHz": 1.23, "highest_NQR_line_MHz": 0.328}, "O5": {"Vzz_1e21_V_per_m2": -2.01, "asymmetry": 0.17, "isotope": "17O", "quadrupole_coupling_size_MHz": 1.24, "highest_NQR_line_MHz": 0.371}, "O6": {"Vzz_1e21_V_per_m2": 3.86, "asymmetry": 0.16, "isotope": "17O", "quadrupole_coupling_size_MHz": 2.39, "highest_NQR_line_MHz": 0.713}, "O7": {"Vzz_1e21_V_per_m2": 2.66, "asymmetry": 0.4, "isotope": "17O", "quadrupole_coupling_size_MHz": 1.65, "highest_NQR_line_MHz": 0.48}, "O8": {"Vzz_1e21_V_per_m2": 3.5, "asymmetry": 0.2, "isotope": "17O", "quadrupole_coupling_size_MHz": 2.17, "highest_NQR_line_MHz": 0.645}}}, "ground_state": {"method": "r²SCAN+U", "program": "dft", "energy_above_hull_meV_per_atom": 31, "magnetic_order": "antiferromagnetic"}, "notes_on_the_results": {"notes": ["In 10²¹ V/m², Vzz comes out as +39.4 (asymmetry 0.48) at Am. That isn't given as a value, since the f shell may be partly filled, and this calculation can't be relied on for which of its orbitals are filled.", "By Löwdin's projections, V's d orbitals hold 3.32 electrons, and dxy + dx²−y² − (dxz + dyz)/2 − dz² is +0.48, with z along the axis of Vzz. These counts move charge from anions to cations, so they compare only between sites with like neighbours, and to about 0.03 electron. A positive imbalance makes Vzz more positive, but uneven p orbitals, which aren't counted, often outweigh it.", "Where the asymmetry is near 1, Vzz's sign and axis say little.", "The remaining notes are on the crystal's structure and ground state.", "The crystal's structure is within 0.1 Å of space group Pmm2.", "The crystal's relaxation began in space group Pmm2 with 20 atoms in the primitive cell, and didn't keep that symmetry.", "The electrons with a U may settle in several states, and this is the lowest that a search found in this cell.", "The ground state's band edges weren't searched for again with spin–orbit coupling, so its gap with that may be too wide."]}, "run_times": {"this_property": ["r²SCAN+U single point with electric field gradients (40 atoms, 96 k-points, spin-polarised): 6.7 min on 16 vCPUs (Intel Xeon).", "r²SCAN+U single point (40 atoms, 96 k-points, spin-polarised): 3.2 min on 16 vCPUs (Intel Xeon).", "Together these used 2.6 vCPU-hours."]}}